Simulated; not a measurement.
{"formula": "C22H17N", "space_group": "C2", "property": "refractive index and optical absorption", "method": {"name": "r²SCAN+rVV10 by independent particles, moved to HSE06's gap, without excitons, local fields, phonons or spin–orbit coupling", "program": "dft", "known_error": "In our tests on three crystals of molecules or rare-gas atoms the refractive index was 6 to 9% too high, partly because their relaxed cells are denser than the measured ones."}, "notes": ["Local fields, which are strong in a molecule or a molecular ion, would lower the index most along its bonds, and can halve the birefringence.", "The onsets rest on HSE06's gap, which is too narrow in such crystals, and leave out excitons, which lower a real edge and so take back much of that error, or reverse it. In our two tests, that gap lay 0.3 and 0.4 eV above the measured edge of absorption.", "Coordinates of k are in the reciprocal axes of the conventional cell.", "The remaining notes are on the crystal's structure and ground state.", "In a crystal of molecules, the gap in r²SCAN+rVV10 was typically 35 to 45% narrower than by G₀W₀ in our tests."], "values": {"refractive_index_at_long_wavelengths": 1.88, "electronic_permittivity": 3.52, "refractive_index_at_589_nm": 1.96, "refractive_index_at_589_nm_by_polarisation": {"at 40° from a": 1.74, "along b": 1.95, "at 36° from c": 2.17}, "birefringence_at_long_wavelengths": 0.327, "birefringence_at_589_nm": 0.424, "abbe_number": 13, "onset_of_direct_absorption_at_1_per_μm_eV": 3.61, "onset_above_band_gap_eV": 0.02, "onset_of_direct_absorption_at_10_per_μm_eV": 3.62, "direct_absorption_at_589_nm_per_μm": 0, "efficiency_of_an_ideal_solar_cell_0.5_μm_thick_by_direct_absorption_percent": 0.8}, "structure": {"cell": {"a": 10.954, "b": 11.645, "c": 5.832, "beta": 93.58}, "sites": [["C", "2a", 0, 0, 0], ["C", "2a", 0, 0.2375, 0], ["C", "4c", 0.0432, 0.0594, 0.1955], ["C", "4c", 0.0434, 0.1788, 0.1962], ["C", "4c", 0.0449, 0.5417, 0.9187], ["C", "4c", 0.0721, 0.4284, 0.8698], ["C", "4c", 0.1619, 0.3864, 0.7157], ["C", "4c", 0.1604, 0.8221, 0.5861], ["C", "4c", 0.1748, 0.4459, 0.5097], ["C", "4c", 0.1724, 0.7617, 0.3826], ["C", "4c", 0.2397, 0.293, 0.7674], ["C", "4c", 0.2374, 0.9145, 0.6398], ["H", "2a", 0, 0.9069, 0], ["H", "4c", 0.0774, 0.0129, 0.347], ["H", "4c", 0.0779, 0.2266, 0.3461], ["H", "4c", 0.0896, 0.6149, 0.8472], ["H", "4c", 0.0903, 0.7986, 0.7005], ["H", "4c", 0.1137, 0.5165, 0.4658], ["H", "4c", 0.1122, 0.6902, 0.3374], ["H", "4c", 0.2329, 0.2462, 0.9267], ["H", "4c", 0.229, 0.9623, 0.7975], ["N", "2a", 0, 0.36, 0]], "relaxed_in": "r²SCAN+rVV10", "starting_structure": "a measured one from the Crystallography Open Database"}, "ground_state": {"method": "r²SCAN+rVV10", "program": "dft", "energy_above_hull_meV_per_atom": 170, "magnetic_order": "none"}, "notes_on_the_results": {"notes": ["Every transition is moved up by 0.65 eV, which makes the least direct gap 3.61 eV, as in HSE06. That is also its band gap, to within 0.02 eV.", "The transition across r²SCAN+rVV10's least direct gap, at a point near k = (0.49, 0, 0.02), is allowed: its Kane energy 2|p|²/m is 2.01 eV, as a mean over polarisations.", "Some polarisation reaches 1 per μm at 3.61 eV, and at 4.09 eV all of them do, a spread of 0.48 eV. The first polarisation lies at 42° from a and the last at 43° from c, 87° apart.", "Up to 11 eV, the mean ε₂, smoothed by 0.1 eV, has peaks of 4.3 at 3.9 eV, 1.3 at 4.5 eV, 6.5 at 6.0 eV and 1.3 at 7.8 eV."]}, "run_times": {"this_property": ["HSE06 single point with band energies (40 atoms, 36 k-points, bands at 7 k-points): 42 s on 16 vCPUs (AMD EPYC).", "r²SCAN+rVV10 single point with independent-particle optics (40 atoms, 48 k-points, 12-point k-mesh for the optics, 148 bands, k·p interpolation between the k-points): 22 s on 16 vCPUs (AMD EPYC).", "r²SCAN+rVV10 single point with independent-particle optics (40 atoms, 48 k-points, 1 k-point for the optics, 56 empty bands): 21 s on 16 vCPUs (AMD EPYC).", "Together these used 23 vCPU-minutes."]}}